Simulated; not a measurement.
{"series": "Guests making the same hops into vacancies of amorphous TiN, in which only the guest changes", "guest": "Be", "host": "amorphous TiN", "what": "One Be atom on a site of Ti, hopping into a vacancy of that site's element beside it. A real glass needn't diffuse by vacancies, which can close up, above all when it's warm.", "method": "Plane-wave PAW DFT in our DFT code, in neutral cells at the host's own lattice, with a Gaussian smearing of 0.1 eV and no vibrational terms. r²SCAN relaxed the atoms to about 0.025 eV/Å, and ran climbing-image elastic bands to 0.06, at the one k-point (¼, ¼, ¼) and without the program's default test that a top has only one unstable direction. Its energies are single points with a search for lower electronic states, on a shifted 2×2×2 mesh, with a smooth cutoff centred on 510 eV, and are extrapolated to no smearing. PBEsol and RPBE have the same structures, scaled to the host's volume in that functional, with no relaxation or search of their own, so a very low barrier can come out negative. They start from r²SCAN's state, or for a foreign guest from V to Ni afresh, with a moment on it.", "search": "The learned potential PET-MAD-S 1.6 tried 16 random vacancies, each with up to three of its nearest like atoms. 15 stayed open at both ends of a hop with a barrier, and each took its easiest such hop. r²SCAN ran 8 of them for the host's own atom, and these are among those that it confirmed. So they aren't a fair sample of all its sites, and probably favour that atom over a guest. A guest starts from that atom's band. The potential also relaxed three bowed paths for it, and r²SCAN ran the lowest that went another way, if that was about as low. Other neighbours' hops, and the vacancy's way back round the guest, weren't tried.", "definitions": "The substitution energy is that of exchanging a host atom for the guest, with both elements as reservoirs. It and the binding count from any lower state to which the host relaxed once its atom was put back (host_settled_by_eV). A vacancy's formation energy is against its own element too. The binding is positive where the guest makes the vacancy cheaper to form. The barrier is the path's top over its start. The activation over the host's own atom is the guest's barrier, less that atom's on the same hop and less the binding. An element's reference is its crystal, relaxed in each functional: hexagonal close-packed Be; hexagonal close-packed Ti. A rate is (kT/h) exp(−barrier/kT), with that prefactor assumed, for a guest that is already at the start. It ignores the hop back, and so is no rate of diffusion. Neighbours lie within 0.45 Å of the sum of the two covalent radii. Charges and volumes are Bader's, and are null where the program warned of unstable basins at or beside the guest, and for Be, whose charges proved erratic. Moments are Hirshfeld's, and in a host that is otherwise no magnet a small one on the cell alone may be an artefact. atoms_near lists those within 3.6 Å of the guest, by their x, y and z from it in Å. band is at the one k-point, and gives each image's distance of the guest from its start in Å, and its energy in eV. Of the other bands, an unfinished one was usually stopped as too high, so its top is no saddle, and one to no well ends under 0.05 eV below its top. band's_warnings are the program's own codes. estimated_change_at_a_relaxed_volume_eV comes from the pressures and the bulk modulus, and isn't included in any value.", "lab_check": "This sort of host hasn't been checked. In metallic glasses, changes between guests in the main method's mean activation over the host's own atom missed those in measured activation energies of diffusion by 105% of their size.", "known_errors": "Sites differ, and one guest's barriers in one host scatter by a median 60% of their mean. A missed path leaves a barrier too high. Twice as many bowed paths from another seed moved 48 barriers by a mean of 0.000 eV (0.0% of their mean size). Going from the one k-point to the mesh moved 1309 barriers of voids and vacancies by a mean of 0.05 eV (5% of their mean size), and a 3×3×3 mesh then moved 16 voids' barriers by a mean of 0.02 eV (1% of their mean size). VASP's r²SCAN, on the same structures, differed from 23 barriers by a mean of 0.005 eV (0.5% of their mean size). The test of a top's order left 13 voids' barriers unchanged, 12 of them in metallic glasses. Three more, in trial cells of nitrides, gave no comparison, as the repeat found a lower start. No larger cell was tried.", "the_host": {"cells": "2 periodic cells with no surface, chosen from four or five for a low energy and no strong Bragg peak, though so small a cell can be partly ordered or demixed. Learned potentials quenched them from the melt (PET-MAD-S 1.6 at about 700 and 2000 K/ps), with springs to keep hot anions from pairing. The learned PET-MAD-S 1.6 annealed each briefly and kept whichever of 340 or more local disturbances, swaps of unlike atoms among them, lowered it, and r²SCAN relaxed it to about zero stress. Such a glass can still settle further, and a deposited film can be more porous, less pure or crystalline.", "atoms_in_a_cell": {"N": 60, "Ti": 60}, "in_r²SCAN_without_spin": {"density_g_cm3": 4.77, "one_cell's_rough_bulk_modulus_GPa": 200, "states_at_the_Fermi_level_per_eV_and_atom": 0.4, "mean_Bader_charges_e": {"N": -1.73, "Ti": 1.73}}}, "over_the_hops": {"on_Ti_sites": {"substitution_energy_eV": {"count": 4, "mean": {"r²SCAN": 1.69, "PBEsol": 1.91, "RPBE": 1.5}, "r²SCAN's_range": [0.99, 2.01], "r²SCAN's_standard_error": 0.24, "methods'_agreement_beyond_0.05_eV": {"on_each_member's_sign": {"agree": 4, "disagree": 0}, "on_each_pair's_order": {"agree": 5, "disagree": 0, "too_close_to_tell": 1}}}, "binding_to_the_vacancy_eV": {"count": 2, "mean": {"r²SCAN": -0.13, "PBEsol": -0.13, "RPBE": -0.15}, "r²SCAN's_range": [-0.28, 0.02], "r²SCAN's_standard_error": 0.15, "methods'_agreement_beyond_0.05_eV": {"on_each_member's_sign": {"agree": 1, "disagree": 0, "too_close_to_tell": 1}, "on_each_pair's_order": {"agree": 1, "disagree": 0}}}, "barrier_eV": {"count": 1, "mean": {"r²SCAN": 0.33, "PBEsol": 0.28, "RPBE": 0.34}, "methods'_agreement_beyond_0.05_eV": {"on_each_member's_sign": {"agree": 1, "disagree": 0}}}, "activation_over_the_host's_own_atom_eV": {"count": 1, "mean": {"r²SCAN": -0.75, "PBEsol": -0.88, "RPBE": -0.51}, "methods'_agreement_beyond_0.05_eV": {"on_each_member's_sign": {"agree": 1, "disagree": 0}}}}}, "hops": [{"hop": 1, "cell": 1, "between_sites_of": "Ti", "no_barrier": "The guest hardly rests at its start, as its path rises by under 0.05 eV, on the band or in the single points.", "no_binding": "The guest's places with and without the vacancy are 1.3 Å apart, so the difference between two sites might count as binding.", "substitution_energy_eV": {"r²SCAN": 1.81, "PBEsol": 1.95, "RPBE": 1.6}, "barrier_of_the_host's_own_atom_eV": {"r²SCAN": 0.94, "PBEsol": 0.95, "RPBE": 0.81}, "in_r²SCAN": {"with_no_vacancy": {"distance_from_the_site_Å": 0.8, "neighbours": {"N": {"count": 4, "shortest_Å": 1.78, "mean_Å": 1.85}, "Ti": {"count": 6, "shortest_Å": 2.54, "mean_Å": 2.76}}, "charge_e": null, "moment_μB": 0.0}, "at_the_start": {"neighbours": {"N": {"count": 3, "shortest_Å": 1.67, "mean_Å": 1.75}, "Ti": {"count": 3, "shortest_Å": 2.47, "mean_Å": 2.69}}, "charge_e": null, "moment_μB": 0.0, "atoms_near": "N -0.55 1.57 -0.09; N 0.51 -0.79 -1.39; N 0.72 -0.92 1.49; Ti 2.19 -1.14 0.04; N 2.53 0.89 -0.11; Ti -2.35 1.23 0.90; Ti 1.72 0.71 -2.11; N -2.78 -0.49 0.19; Ti -0.53 -2.70 -1.35; N -1.04 1.19 2.64; N -1.31 -2.82 0.42; Ti -0.15 2.74 1.59; Ti -0.36 -0.61 3.16; Ti 0.44 -2.97 1.32; Ti -0.19 3.08 -1.23; N 1.59 -3.04 -0.32"}}}, {"hop": 2, "cell": 1, "between_sites_of": "Ti", "barrier_eV": {"r²SCAN": 0.33, "PBEsol": 0.28, "RPBE": 0.34}, "end_over_start_eV": {"r²SCAN": -0.57, "PBEsol": -0.56, "RPBE": -0.6}, "substitution_energy_eV": {"r²SCAN": 1.96, "PBEsol": 2.22, "RPBE": 1.75}, "binding_to_the_vacancy_eV": {"r²SCAN": 0.02, "PBEsol": 0.01, "RPBE": 0.05}, "activation_over_the_host's_own_atom_eV": {"r²SCAN": -0.75, "PBEsol": -0.88, "RPBE": -0.51}, "barrier_of_the_host's_own_atom_eV": {"r²SCAN": 1.05, "PBEsol": 1.15, "RPBE": 0.8}, "vacancy's_formation_energy_with_no_guest_eV": {"r²SCAN": 2.95, "PBEsol": 3.41, "RPBE": 2.58}, "log10_of_the_hop's_rate_per_s": {"100 °C": {"r²SCAN": 8.5, "PBEsol": 9.1, "RPBE": 8.3, "spread": 0.8}, "400 °C": {"r²SCAN": 10.7, "PBEsol": 11.0, "RPBE": 10.6, "spread": 0.4}}, "in_r²SCAN": {"with_no_vacancy": {"distance_from_the_site_Å": 0.7, "neighbours": {"N": {"count": 3, "shortest_Å": 1.69, "mean_Å": 1.8}, "Ti": {"count": 5, "shortest_Å": 2.56, "mean_Å": 2.69}}, "charge_e": null, "moment_μB": 0.0, "cell's_moment_μB": 0.7}, "at_the_start": {"neighbours": {"N": {"count": 3, "shortest_Å": 1.66, "mean_Å": 1.81}, "Ti": {"count": 5, "shortest_Å": 2.61, "mean_Å": 2.69}}, "charge_e": null, "moment_μB": 0.0, "atoms_near": "N 0.63 1.51 -0.30; N -0.85 -0.85 -1.19; N 0.03 -1.11 1.74; Ti 2.34 0.68 -0.94; Ti 1.97 -1.38 1.04; Ti -1.11 -2.38 0.27; Ti -0.33 0.54 -2.70; Ti 0.74 -2.06 -1.74; N 1.59 -0.49 -2.68; Ti 1.76 2.21 1.44; N -2.84 -1.10 0.99; N 3.30 0.14 0.69; N -2.39 2.02 1.33; Ti -1.85 -1.29 2.63; N 2.40 -2.48 -0.79"}, "at_the_top": {"neighbours": {"N": {"count": 2, "shortest_Å": 1.59, "mean_Å": 1.63}, "Ti": {"count": 2, "shortest_Å": 2.61, "mean_Å": 2.79}}, "charge_e": null, "moment_μB": 0.0, "cell's_moment_μB": 0.5, "atoms_near": "N 1.17 1.05 -0.27; N -0.32 -1.28 -1.01; N -1.62 1.30 1.30; Ti 0.26 0.01 -2.60; N 0.58 -1.80 2.06; Ti -0.53 -2.89 0.47; Ti 2.92 0.20 -0.81; N -2.26 -1.68 1.15; Ti 1.27 -2.57 -1.53; Ti 2.39 1.62 1.57; N -1.43 1.25 -2.70; Ti -0.65 1.13 3.05; Ti 2.46 -1.92 1.26; Ti -3.01 0.05 1.61; N 2.14 -1.02 -2.50; Ti -1.89 -2.12 -2.06; Ti 1.77 3.02 -0.54"}, "moving_most_across_the_top": "the guest", "at_the_end": {"neighbours": {"N": {"count": 3, "shortest_Å": 1.68, "mean_Å": 1.71}, "Ti": {"count": 2, "shortest_Å": 2.8, "mean_Å": 2.9}}, "charge_e": null, "moment_μB": 0.0}, "jump_Å": 2.13, "neighbours_left_behind": 6, "other_atoms_that_moved_over_1_Å": [], "band": [[0.0, 0.0], [0.2, 0.07], [0.8, 0.34], [1.1, 0.19], [1.7, 0.07], [1.9, -0.05], [2.0, -0.25], [2.1, -0.53]], "moved_with_spin": false, "rise_in_the_cell's_pressure_from_start_to_top_GPa": -0.3, "estimated_change_at_a_relaxed_volume_eV": {"barrier": 0.0}}}, {"hop": 3, "cell": 2, "between_sites_of": "Ti", "no_barrier": "From both sites the guest relaxed to within 1 Å of one place, so it makes no hop between them.", "no_binding": "The guest's places with and without the vacancy are 1.7 Å apart, so the difference between two sites might count as binding.", "substitution_energy_eV": {"r²SCAN": 2.01, "PBEsol": 2.35, "RPBE": 1.77}, "barrier_of_the_host's_own_atom_eV": {"r²SCAN": 2.2, "PBEsol": 2.25, "RPBE": 1.92}, "vacancy's_formation_energy_with_no_guest_eV": {"r²SCAN": 2.98, "PBEsol": 3.53, "RPBE": 2.64}, "in_r²SCAN": {"with_no_vacancy": {"distance_from_the_site_Å": 0.5, "neighbours": {"N": {"count": 3, "shortest_Å": 1.67, "mean_Å": 1.7}, "Ti": {"count": 5, "shortest_Å": 2.66, "mean_Å": 2.83}}, "charge_e": null, "moment_μB": 0.0}, "at_the_start": {"neighbours": {"N": {"count": 3, "shortest_Å": 1.63, "mean_Å": 1.67}, "Ti": {"count": 2, "shortest_Å": 2.63, "mean_Å": 2.75}}, "charge_e": null, "moment_μB": 0.0, "atoms_near": "N -1.42 -0.57 -0.57; N -0.03 1.48 0.79; N 1.07 -1.31 -0.01; Ti -0.84 -2.48 -0.25; Ti -1.91 1.72 1.28; N 2.06 1.77 -1.32; N -0.10 0.71 -2.96; Ti 2.83 -1.06 0.67; Ti 1.17 1.64 2.43; Ti -3.17 -0.55 0.15; N -2.47 0.08 2.09; Ti 0.48 3.22 -0.01; N -0.78 -2.48 1.95; Ti -2.05 -0.89 -2.45; N 0.64 -0.11 3.25; N -0.11 -2.11 -2.56; Ti 1.70 -2.28 -1.71"}}}, {"hop": 4, "cell": 2, "between_sites_of": "Ti", "no_barrier": "From both sites the guest relaxed to within 1 Å of one place, so it makes no hop between them.", "substitution_energy_eV": {"r²SCAN": 0.99, "PBEsol": 1.11, "RPBE": 0.86}, "binding_to_the_vacancy_eV": {"r²SCAN": -0.28, "PBEsol": -0.28, "RPBE": -0.35}, "barrier_of_the_host's_own_atom_eV": {"r²SCAN": 1.16, "PBEsol": 1.21, "RPBE": 1.05}, "vacancy's_formation_energy_with_no_guest_eV": {"r²SCAN": 2.35, "PBEsol": 2.69, "RPBE": 1.91}, "in_r²SCAN": {"with_no_vacancy": {"distance_from_the_site_Å": 0.3, "neighbours": {"N": {"count": 4, "shortest_Å": 1.72, "mean_Å": 1.78}, "Ti": {"count": 4, "shortest_Å": 2.53, "mean_Å": 2.68}}, "charge_e": null, "moment_μB": 0.0, "cell's_moment_μB": 0.3}, "at_the_start": {"neighbours": {"N": {"count": 4, "shortest_Å": 1.73, "mean_Å": 1.8}, "Ti": {"count": 3, "shortest_Å": 2.65, "mean_Å": 2.74}}, "charge_e": null, "moment_μB": 0.0, "cell's_moment_μB": 0.8}}}], "run_times": ["r²SCAN relaxations and elastic bands in our DFT code, for a hop into a vacancy, 4 runs (119 atoms): 20 to 43 s each on one H200.", "searches for lower electronic states, and single points in r²SCAN, PBEsol and RPBE, in our DFT code, 6 runs (119 to 120 atoms): 33 to 145 s each on one H200.", "a search for paths on the learned potential PET-MAD-S 1.6, 4 runs (119 atoms): 50 to 75 s each on 4 vCPUs (Intel Xeon).", "r²SCAN relaxations and elastic bands in our DFT code, for a hop into a vacancy, 4 runs (119 atoms): 14 to 39 s each on one H100.", "searches for lower electronic states, and single points in r²SCAN, PBEsol and RPBE, in our DFT code, 8 runs (119 to 120 atoms): 36 to 113 s each on one H100.", "r²SCAN relaxations in our DFT code, of a guest on the host's site, 4 runs (120 atoms): 236 to 437 s each on 8 vCPUs (Intel Xeon).", "r²SCAN relaxation of an element's crystal in our DFT code, 2 runs (2 atoms): 7 to 12 s each on 8 vCPUs (AMD EPYC).", "PBEsol relaxation of an element's crystal in our DFT code, 2 runs (2 atoms): 6 to 8 s each on 8 vCPUs (AMD EPYC).", "RPBE relaxation of an element's crystal in our DFT code, 2 runs (2 atoms): 6 to 8 s each on 8 vCPUs (AMD EPYC)."]}